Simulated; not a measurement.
{"property": "capture of carriers at a defect's level", "host": "α-Al₂O₃", "formula": "Al2O3", "space_group": "R-3c", "defect": "Ag on a site of Al", "symbol": "Ag_Al", "level": "(+2/+1)", "series": ["Capture at the levels of Ag_Al in α-Al₂O₃", "Capture at the (+2/+1) level of Ag_Al in α-Al₂O₃, alone and with a neighbouring defect", "Capture at the (+2/+1) level of defects on a site of Al in α-Al₂O₃", "Capture at the (+2/+1) level of Ag on a cation's site, in several hosts"], "method": "Every value is calculated by DFT, and not measured, in our plane-wave PAW DFT code. Each is under its method's name: the screened hybrid HSE06; DD-r²SCAN, which is r²SCAN with a share of 1/ε∞ = 0.322 of unscreened exact exchange; the middle-range hybrid HISS; or plain r²SCAN, whose gap is too narrow. The cell has 190 sites, on r²SCAN's lattice, with one mean-value k-point and smooth cutoffs centred on 510 eV (HSE06 and HISS) and 540 eV (DD-r²SCAN and r²SCAN). Each charge's start came from a search of many sites, shapes and spins in r²SCAN and HSE06. HSE06 relaxed those starts. To find two states that a downhill path joins, one charge's structure is then given the other charge and relaxed. Each method relaxed both states at those spins, and followed each along the line through the minima, with closed shells kept unpolarised. Lower electronic states were searched for at both minima's structures, and not at the other points. The points take a looser SCF tolerance than the default, which moved a test's energy by under 0.2 meV. Where the carrier leaves its orbital on the defect, the difference of the two curves is extended as a straight line. Levels have Kumagai and Oba's correction (Phys. Rev. B 89, 195205), and count from that method's own band edges. The ions beyond the cell are added, as a second vibration that a point charge displaces, to the relaxation energies, Huang–Rhys factors, light, barriers and cross-sections. Cross-sections follow Alkauskas, Yan and Van de Walle (Phys. Rev. B 90, 075202), on each method's anharmonic curves. All take HSE06's electron–phonon coupling with the bands within 26 meV of the edge, uncorrected for the cell's charge, and a point charge's Sommerfeld factor at HSE06's harmonic mean mass. That analysis is by our own code. There is no spin–orbit coupling, dispersion term, vibrational entropy or narrowing of the gap by vibrations.", "lab_check": {"result": "This kind missed most of the marks that were set before it was compared with measurements. Only its levels passed. The figures are HSE06's, mostly for Si, Ge and GaN, and no gate oxide or silicon nitride was checked.", "levels": "Passed in HSE06 and DD-r²SCAN, and missed in the other two. 55 of 57 were found, and missed by 0.13 eV on average (10% of the gap), and by up to 0.67. DD-r²SCAN's missed by 0.13, HISS's by 0.18 and r²SCAN's by 0.28. Differences within a host missed by 0.14 eV, which is 90% of their mean size, though those over 0.2 eV had the right sign in 93% of pairs. The only three in oxides (Ga₂O₃ and ZnO) were all about 0.4 eV too shallow (34 to 71% of their depth). HSE06's gaps of GaN and AlN are 8% too narrow, and the other hybrids' 5 to 16% too wide. Oxides' gaps may be further off.", "relaxation_energies": "Missed. 20 were too large by 0.17 eV on average (53% of the measured mean), as an offset and not a factor, and the other hybrids' were larger still. In GaN about 0.07 eV of that comes from how the measured ones are defined. Changes within a host were good to 28%, and those over 0.1 eV had the right sign in 96% of pairs. Ten phonon energies were 37% too low, largely as they leave out the ions beyond the cell.", "light": "Missed. All 16 energies were too low, by 0.45 eV on average (17%; DD-r²SCAN's missed by 12% and HISS's by 11%) and by up to 1.3 in ZnO, though changes over 0.2 eV within a host all had the right sign. Ten widths in GaN were within 11% on average, but their order was unreliable.", "cross_sections": "Missed badly. 30 of 44 got a value. The 16 that release under three times their relaxation energy were off by a median factor of 10, and by up to 10⁵. The other 14 were off by a median factor of about 6,000, and by up to 10¹⁰ or more, nearly all too low, as were all 7 at attractive centres.", "barriers": "Missed. The cross-sections' own had a value for only 11, which missed by 0.02 eV on average, or as much as their size. Of the 16 classical barriers on the curves, 8 were under 0.1 eV, and the rest were 0.12 to 2.3 eV. So a high barrier or a small cross-section here doesn't show that the real capture is slow."}, "known_error": "A random sample, of 69 levels of 25 defects, was repeated in HSE06 in a cell about twice as large, at one k-point. In gaps over 2 eV the levels moved by 0.3% of the gap on average, the relaxation energies by 1.5% of their mean and the barriers by 5% of theirs. In narrower gaps those were 1.3%, 7% and 27%, the last mostly in a few cases. Cross-sections typically moved under twofold, but at worst by over 10⁵ (in Ge). By the later, fuller set of those repeats, about one in nine distances between the minima, and one in seven Huang–Rhys factors, moved by 10% or more. Searching 26 crossings in all coordinates changed their barriers by about 20% of their mean, and lowered 5 by over 0.1 eV. In a small cell, VASP's HSE06 repeated 172 sums of the two relaxation energies to 0.3% of their mean in the wider gaps, and to 0.5% in the narrower. In one more it ended in another electronic state, and was 55% higher. A barrier that rests on an extended curve is rough. Searching 47 defects again, with three times the random moves, found a state that was over 0.1 eV lower at 5 of their 154 stable charges (3%), all in oxides.", "definitions": "Q is the mass-weighted distance along the straight line from the higher charge's minimum (x = 0) to the lower's (x = 1). A charge's relaxation energy is its energy at the other's structure above its own minimum. Its phonon energy is from the cell's curvature along Q about that minimum, and its Huang–Rhys factor counts the phonons in its relaxation. A barrier on the curves is the least classical energy at which the two states meet, with the carrier at its band's edge. Tunnelling or a crossing off the line can make a real activation energy far lower, and a repulsive centre's field adds to it. Marcus's is (released − λ)²/4λ, for the mean relaxation energy λ, where the two are within twofold. A capture is inverted if it releases more than the final charge's relaxation energy. Light's energies are vertical ones, between the level and that band's edge. They're given where they lie in the gap and both charges keep the carrier on the defect, and don't show that it glows. A width is at half height, for a Gaussian. It takes one vibration along the line for all those in the cell, and so is narrower than they would give wherever soft and stiff ones both take part. A cross-section is for direct capture by many phonons alone, into one final structure, and is the coefficient over √(3kT/m), with the density-of-states mass. It leaves out capture through excited or hydrogen-like states, other vibrations, Auger capture and light, so a real one can be far larger. The carrier is taken to be in its band, though many oxides trap holes by themselves. A host's atom between the sites, with an empty site beside it, has sometimes just swung aside by about 1 Å, with its bonds whole. A small v is a vacancy.", "notes_with_values_in_HSE06_unless_they_name_another_method": ["Some of these results are doubtful; see the notes after them."], "band_gap_eV": {"HSE06": 8.11, "DD-r²SCAN": 10.15, "HISS": 9.45, "r²SCAN": 7.15}, "level_above_valence_band_eV": {"HSE06": 0.77, "DD-r²SCAN": 1.47, "HISS": 1.07, "r²SCAN": 0.32}, "distance_between_the_minima_u½Å": {"HSE06": 1.23, "DD-r²SCAN": 1.28, "HISS": 1.29, "r²SCAN": 1.11}, "longest_move_of_an_atom_Å": {"HSE06": 0.13, "DD-r²SCAN": 0.14, "HISS": 0.14, "r²SCAN": 0.11}, "part_of_each_relaxation_energy_from_ions_beyond_the_cell_eV": 0.39, "states": [{"charge": 2, "net_spin_μB": 0, "structure_in_HSE06": "One Ag lies on a 6-fold site of Al, with 6 O at 1.96 to 1.98 Å.", "relaxation_energy_eV": {"HSE06": 0.96, "DD-r²SCAN": 1.08, "HISS": 1.1, "r²SCAN": 0.76}, "phonon_energy_meV": {"HSE06": 59, "DD-r²SCAN": 62, "HISS": 63, "r²SCAN": 53}, "Huang_Rhys_factor": {"HSE06": 13.0, "DD-r²SCAN": 15.0, "HISS": 15.0, "r²SCAN": 11.0}}, {"charge": 1, "net_spin_μB": 1, "structure_in_HSE06": "One Ag lies on a 6-fold site of Al, with 6 O at 1.97 to 2.12 Å.", "relaxation_energy_eV": {"HSE06": 1.1, "DD-r²SCAN": 1.22, "HISS": 1.24, "r²SCAN": 0.88}, "phonon_energy_meV": {"HSE06": 61, "DD-r²SCAN": 63, "HISS": 63, "r²SCAN": 57}, "Huang_Rhys_factor": {"HSE06": 15.0, "DD-r²SCAN": 17.0, "HISS": 17.0, "r²SCAN": 12.0}}], "electron_capture": {"reaction": "Ag_Al(+2) + e⁻ → Ag_Al(+1)", "centre": "attractive", "energy_released_eV": {"HSE06": 7.34, "DD-r²SCAN": 8.68, "HISS": 8.38, "r²SCAN": 6.83}, "barrier_rests_on_an_extended_curve_in": "HSE06, DD-r²SCAN, HISS and r²SCAN", "barrier_on_the_curves_eV": {"HSE06": "over 2.5", "DD-r²SCAN": "over 2.5", "HISS": "over 2.5", "r²SCAN": "over 2.5"}, "Marcus's_barrier_eV": {"HSE06": "over 2.5", "DD-r²SCAN": "over 2.5", "HISS": "over 2.5", "r²SCAN": "over 2.5"}, "emitted_light_eV": {"HSE06": 6.24, "DD-r²SCAN": 7.46, "HISS": 7.14, "r²SCAN": 5.95}, "its_width_at_0_K_eV": {"HSE06": 0.71, "DD-r²SCAN": 0.75, "HISS": 0.76}, "absorbed_light_that_frees_the_carrier_eV": {"DD-r²SCAN": 9.76}, "doubts_on_the_cross_section": "In HSE06 the capture releases over three times its relaxation energy, where one vibration gives far too little, and other routes usually take over. An attractive centre often captures much faster through its hydrogen-like states.", "direct_multiphonon_cross_section_at_300_K_cm²": {"HSE06": "under 1e-24", "DD-r²SCAN": "under 1e-24", "HISS": "under 1e-24", "r²SCAN": "under 1e-24"}, "in_HSE06": {"coupling_eV_per_u½Å": 0.086, "coupling_taken_at": "Ag_Al(+1)", "Sommerfeld_factor_at_300_K": 20.0}}, "hole_capture": {"reaction": "Ag_Al(+1) + h⁺ → Ag_Al(+2)", "centre": "repulsive", "energy_released_eV": {"HSE06": 0.77, "DD-r²SCAN": 1.47, "HISS": 1.07, "r²SCAN": 0.32}, "barrier_on_the_curves_eV": {"HSE06": 0.01, "DD-r²SCAN": 0.04, "HISS": 0.0, "r²SCAN": 0.07}, "Marcus's_barrier_eV": {"HSE06": 0.02, "DD-r²SCAN": 0.02, "HISS": 0.0, "r²SCAN": 0.07}, "emitted_light_eV": {"DD-r²SCAN": 0.39}, "absorbed_light_that_frees_the_carrier_eV": {"HSE06": 1.87, "DD-r²SCAN": 2.69, "HISS": 2.3, "r²SCAN": 1.2}, "no_cross_section": "No usable electron–phonon coupling was obtained."}, "agreement_between_methods": {"the_level_lies": {"in the gap's lower half": "HSE06, DD-r²SCAN, HISS and r²SCAN"}, "the_lower_barrier_on_the_curves_is": {"the hole's": "HSE06, DD-r²SCAN, HISS and r²SCAN"}, "the_electron's_capture_is": {"inverted": "HSE06, DD-r²SCAN, HISS and r²SCAN"}, "the_hole's_capture_is": {"not inverted": "HSE06, HISS and r²SCAN", "inverted": "DD-r²SCAN"}, "range_of_λ_among_the_hybrids_as_percent_of_its_mean": 12}, "atoms_in_HSE06": {"orbital_that_takes_the_carrier": "By Löwdin's projections at x = 0.5 and one k-point, which can make like atoms differ, it has 27% on Ag1 (mostly d), 21% on O5 (mostly p), 21% on O1 (mostly p) and 5% on O2 (mostly p), and 2% on the half of the atoms that is furthest from the defect.", "bonds_and_near_distances_that_change_most_Å_from_+2_to_+1": ["O5–Ag1 1.976 → 2.124", "O1–Ag1 1.960 → 2.071", "O1–Al4 2.012 → 1.904", "Al3–O5 1.935 → 1.853", "Al1–O5 2.076 → 1.995", "Al2–O1 1.889 → 1.829"], "columns": "atom | place at x = 0, in Å from the defect's middle | move to x = 1, in Å | moments at x = 0 and 1, in μB | Bader charges likewise", "nearest_atoms": ["Ag1 | 0.00 0.00 0.00 | 0.01 0.00 0.05 | 0.00 0.34 | 1.59 1.45", "O1 | -0.95 -1.45 0.91 | -0.08 -0.09 0.05 | 0.00 0.21 | -1.32 -1.48", "O2 | -0.78 1.55 0.91 | 0.00 0.03 0.02 | 0.00 0.04 | -1.32 -1.39", "O3 | 1.73 -0.10 0.91 | 0.03 0.00 0.02 | 0.00 0.03 | -1.32 -1.39", "O4 | 0.79 -1.27 -1.29 | 0.00 0.00 0.01 | 0.00 0.04 | -1.32 -1.40", "O5 | 0.70 1.32 -1.29 | 0.03 0.07 -0.10 | 0.00 0.22 | -1.32 -1.48", "O6 | -1.49 -0.05 -1.29 | 0.00 0.01 0.01 | 0.00 0.04 | -1.32 -1.39", "Al1 | 0.00 0.00 -2.74 | 0.02 0.03 0.07 | 0.00 0.00 | 2.58 2.59", "Al2 | 0.03 -2.80 1.80 | -0.03 0.00 -0.01 | 0.00 0.00 | 2.59 2.59", "Al3 | 2.45 1.38 -2.12 | -0.02 0.01 -0.01 | 0.00 0.01 | 2.59 2.59", "Al4 | -2.41 -1.38 2.29 | 0.01 -0.03 -0.01 | 0.00 0.00 | 2.59 2.59"]}, "curves_in_HSE06": {"columns": "x | Q in u½Å | the cell's energy in eV above its own minimum, of Ag_Al(+2) | of Ag_Al(+1). Brackets mark a point that the curve leaves out, as one charge's electrons are changing their state there or before it, and a dash one that wasn't obtained.", "points": ["-1.81 | -2.23 | 2.629 | –", "-1.38 | -1.69 | 1.424 | –", "-0.94 | -1.15 | 0.622 | –", "-0.48 | -0.59 | 0.155 | (1.183)", "0.00 | 0.00 | 0.000 | 0.704", "0.25 | 0.31 | 0.038 | 0.390", "0.50 | 0.62 | 0.149 | 0.171", "0.75 | 0.92 | 0.326 | 0.042", "1.00 | 1.23 | 0.562 | 0.000", "1.45 | 1.79 | 1.119 | 0.134", "1.97 | 2.42 | (1.894) | 0.590", "2.50 | 3.08 | (2.815) | 1.388", "3.08 | 3.80 | – | 2.580"]}, "host_crystal": {"primitive_cell_Å": ["-4.7596 0.0000 0.0000", "2.3798 -4.1219 0.0000", "-2.3798 1.3740 4.3321"], "supercell_matrix": [[-2, -3, -1], [0, 2, -1], [3, 0, -1]], "nearest_image_Å": 12.7, "means_over_directions_in_r²SCAN": {"optical_permittivity": 3.1, "static_permittivity": 10.1, "mean_longitudinal_optical_phonon_meV": 108}, "masses_of_one_band_and_valley_in_HSE06": {"electron": {"density_of_states": 0.38, "harmonic_mean": 0.38}, "hole": {"density_of_states": 2.1, "harmonic_mean": 0.9}}}, "notes_on_the_results": {"notes_with_values_in_HSE06_unless_they_name_another_method": ["At the other charge's structure Ag_Al(+2) has a lower electronic state than the one whose values are given: by 0.09 eV in DD-r²SCAN (net spin 0 μB).", "In r²SCAN the carrier changes its orbital on the defect between the minima. The curves keep to one orbital, so barriers beyond that change are less sure."]}, "run_times": ["HSE06 relaxation and search for lower electronic states in our DFT code, 3 runs (190 atoms): 21 to 28 s each on one H100.", "HSE06 in our DFT code: both charges' relaxations, the points of both curves, and the searches for lower electronic states (190 atoms): 203 s on one H100.", "HSE06 relaxation of the perfect supercell, and band edges in the primitive cell, in our DFT code (190 atoms): 22 s on one H200.", "HSE06 electron–phonon couplings with the band edges in our DFT code (190 atoms): 79 s on one H100.", "DD-r²SCAN in our DFT code: both charges' relaxations, the points of both curves, and the searches for lower electronic states (190 atoms): 254 s on one H100.", "DD-r²SCAN relaxation of the perfect supercell, and band edges in the primitive cell, in our DFT code (190 atoms): 14 s on one H200.", "HISS in our DFT code: both charges' relaxations, the points of both curves, and the searches for lower electronic states (190 atoms): 239 s on one H100.", "HISS relaxation of the perfect supercell, and band edges in the primitive cell, in our DFT code (190 atoms): 28 s on one H200.", "r²SCAN in our DFT code: both charges' relaxations, the points of both curves, and the searches for lower electronic states (190 atoms): 898 s on 32 vCPUs (AMD EPYC 9755).", "r²SCAN relaxation of the perfect supercell, and band edges in the primitive cell, in our DFT code (190 atoms): 12 s on 32 vCPUs (AMD EPYC)."]}